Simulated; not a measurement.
{"material": "amorphous Sn₇₆Zn₂₄ oxide", "nominal_atomic_percent": {"O": 63.77, "Sn": 27.54, "Zn": 8.7}, "how_its_cells_were_made": "The learned potential PET-MAD-S 1.6 cooled 6 melts of about 101 atoms (starting temperature 3200 to 3700 K) at 71 to 82 K/ps, with its pressure corrected to DFT's, to 45% of their starting temperature, and then to 300 K in a few ps. VASP, in r²SCAN+rVV10 without spin, then relaxed each glass's atoms and volume at 0 K. Springs kept the hot anions from pairing. So fast a quench leaves more disorder than a real glass has, and the composition may really crystallise or unmix.", "cell": "Number 3 of 6. One cell's values scatter about the glass's.", "atoms_in_the_cell": {"O": 65, "Sn": 28, "Zn": 9}, "structure": {"method": "A learned potential's quench, last relaxed in r²SCAN+rVV10 by our DFT code.", "cubic_cell_side_angstrom": 10.859, "positions_angstrom": {"O": [[9.68, 3.08, 10.03], [2.08, 6.13, 2.0], [9.49, 8.59, 1.8], [10.77, 2.95, 7.27], [2.85, 6.39, 4.82], [2.8, 2.27, 5.72], [2.34, 8.05, 8.43], [9.54, 0.07, 0.2], [8.99, 0.87, 8.07], [3.78, 2.73, 0.17], [2.76, 9.63, 3.82], [0.93, 0.42, 7.01], [0.98, 3.95, 4.91], [9.44, 6.0, 0.46], [3.34, 8.43, 1.27], [7.93, 7.83, 4.55], [6.09, 2.29, 1.75], [10.69, 9.81, 9.03], [7.06, 6.39, 2.46], [10.8, 5.3, 8.98], [9.48, 3.06, 2.04], [4.61, 6.5, 7.88], [5.07, 9.39, 8.2], [8.29, 4.13, 7.91], [7.44, 3.87, 3.49], [7.56, 4.27, 0.27], [1.19, 3.73, 1.14], [2.25, 3.29, 8.85], [5.03, 5.0, 4.49], [8.06, 0.73, 2.32], [3.28, 3.59, 3.16], [5.11, 7.51, 10.41], [1.33, 0.99, 4.03], [0.92, 1.41, 10.16], [5.49, 4.25, 9.13], [7.0, 6.0, 6.04], [7.05, 1.73, 10.16], [6.65, 10.31, 4.27], [1.84, 8.6, 5.94], [6.53, 0.53, 7.23], [10.13, 5.63, 2.92], [2.62, 10.36, 10.11], [5.02, 4.69, 1.4], [9.86, 10.2, 4.24], [4.35, 3.93, 6.78], [5.21, 10.81, 0.21], [9.87, 8.63, 6.94], [0.87, 7.98, 3.19], [7.28, 8.63, 7.09], [0.91, 8.09, 0.09], [9.5, 2.05, 5.22], [7.42, 9.42, 9.59], [4.51, 1.45, 8.57], [4.88, 7.53, 3.06], [5.06, 2.01, 4.47], [9.99, 5.92, 5.95], [4.22, 0.08, 5.98], [4.95, 8.04, 5.62], [2.93, 5.64, 10.27], [7.87, 6.62, 8.7], [6.9, 9.25, 1.79], [4.17, 0.52, 2.49], [1.3, 10.64, 1.69], [6.73, 2.92, 6.27], [2.24, 5.44, 7.08]], "Sn": [[8.86, 5.01, 9.62], [2.93, 7.69, 10.33], [6.08, 0.26, 2.06], [8.49, 2.38, 6.96], [8.3, 9.39, 3.35], [8.41, 4.98, 2.05], [0.3, 4.9, 7.06], [3.07, 4.35, 5.08], [0.85, 9.28, 7.44], [8.8, 1.88, 0.51], [0.77, 9.95, 3.46], [5.45, 3.55, 3.19], [6.19, 7.76, 8.74], [3.38, 0.74, 4.28], [2.86, 1.53, 9.7], [0.59, 10.23, 10.79], [0.7, 1.96, 5.66], [4.99, 1.95, 6.57], [3.62, 4.75, 8.55], [8.58, 7.18, 6.42], [6.16, 6.69, 4.34], [0.01, 7.02, 1.61], [5.87, 9.76, 6.11], [6.0, 0.09, 9.24], [5.79, 3.29, 10.84], [3.0, 4.47, 1.26], [2.9, 7.64, 3.16], [3.26, 7.39, 6.61]], "Zn": [[8.51, 2.2, 3.6], [6.42, 4.65, 7.25], [10.76, 1.3, 8.56], [3.34, 10.34, 1.13], [5.79, 7.48, 1.36], [0.68, 3.7, 10.14], [8.77, 9.81, 8.11], [0.38, 4.01, 2.89], [8.37, 9.31, 0.38]]}}, "density": {"method": "The volume that VASP's r²SCAN+rVV10 gave after the learned potential's quench.", "known_error": "It was 4% from the measured density (root mean square) in 45 oxide glasses and dense films.", "g_per_cm3": 6.42}, "thermal_conductivity": {"method": "Calculated by the harmonic theory of Allen and Feldman, in r²SCAN+rVV10 without spin, by our plane-wave PAW DFT code. That relaxed the cell's atoms again at its volume, to 0.003 eV/Å, and found its force constants by perturbation theory, at 500 eV and Γ. They were interpolated to 4×4×4 wavevectors, with the long-ranged forces of the Born charges. A mode's diffusivity sums its couplings to the others by the heat flux, and we gave that sum's delta function a Gaussian's standard deviation of 1.1 meV, which is four spacings of the lower half of the modes. The modes have Bose–Einstein statistics, and the structure is frozen at every temperature. Anharmonicity, the long free paths of sound waves, any electrons' heat and a film's interfaces are left out.", "known_error": "It usually reads low, and it failed its check on films. For about 55 bulk oxide glasses at room temperature, it gave a median 0.8 of the measured value, and 0.65 to 1.1 for eight in ten. About a quarter of those were measured as diffusivities, which we multiplied by our own heat capacities. For 19 oxide and nitride films the median was 0.8 too, but that range was 0.5 to 1.6, and it predicted the changes between one laboratory's films no better than assuming none. In–Zn and In–Ga–Zn oxides read 0.45 to 0.75, and no oxide of Hf or Zr could be checked. Other temperatures are nearly unchecked, and the cold values can be much lower still, as Si₃N₄'s was at 100 K.", "cautions": ["Some of these results are doubtful; see the notes after them."], "at_300_k_w_per_m_k": 0.803, "along_x_y_and_z_at_300_k_w_per_m_k": [0.844, 0.76, 0.805], "by_temperature_w_per_m_k": {"100 K": 0.434, "150 K": 0.579, "200 K": 0.681, "250 K": 0.753, "300 K": 0.803, "400 K": 0.866, "500 K": 0.9, "600 K": 0.92}, "notes_on_the_results": {"cautions": ["In this cell, the Bragg reflections are near or over our limit for a glass, so there may be some crystalline order."]}}, "dielectric_response": {"method": "Perturbation theory in r²SCAN+rVV10 by our DFT code, on a shifted 2×2×2 mesh, with the ions' part from the harmonic modes at Γ. One soft mode can dominate that part in a cell.", "known_error": "These weren't themselves checked against measurements. In 356 oxide cells both constants were a median 2% above those of a method in VASP, whose static constant erred by about 25% against measured oxides. That one was 1.6 to 1.8 times too high for five of nine films with much La or Zr, and only 0.4 to 0.6 of the four highest measured constants, those of Nb₂O₅, SrTa₂O₆, LaLuO₃ and a bismuth borate.", "electronic_dielectric_constant": 4.29, "static_dielectric_constant": 15.4, "mean_born_charges_e": {"O": -2.07, "Sn": 4.1, "Zn": 2.22}}, "run_times": ["r²SCAN+rVV10 relaxation, perturbation theory with a field and Allen–Feldman sums in our DFT code (102 atoms): 700 s on 16 vCPUs (AMD EPYC)."]}